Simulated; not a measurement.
{"formula": "Hf2CoPt9", "space_group": "P4/mmm", "property": "magnetocrystalline anisotropy and orbital moments", "method": {"name": "r²SCAN with spin–orbit coupling, in the projected form, by second variation, summed by tetrahedra", "program": "dft", "known_error": "On 20 ferromagnetic metals in our tests, given their measured structures and orders, it had the measured easy direction for 16 and the anisotropy constant within a factor of two for 10, but another order can reverse its sign. r²SCAN has no unique form for spins that can tilt. On 60 random magnets with small cells, in the DFT code but with smearing, older PAW data and coarser k-meshes, the spin–orbit part in its multicollinear form, which we trust less, differed from the projected form's by a median of 21%, and had the other sign for 6. In the projected form, second variation came within 10% of self-consistent runs for 56 of the 58 of those that had both."}, "notes": ["In the calculated order, spins are opposed in half of the Co–Co pairs at 3.97 Å and in all at 5.62 Å. The real crystal's pattern can be another.", "With so heavy an element, second variation can be a third off a self-consistent result.", "The anisotropy is for 0 K, and includes the dipolar energy. We haven't tested the orbital moments against measurements.", "An element's sites are numbered as they come in the structure.", "The remaining notes are on the crystal's structure and ground state.", "r²SCAN puts the magnetic metals Cr, Fe and Co too low in energy beside many of their compounds, so one that has been made can seem unstable, most of all where that element is among its competing phases.", "r²SCAN can give a metal moments that are too large, or that the real one lacks, and can choose the wrong order."], "caution": "The crystal's structure or ground state is in some doubt; see the notes after the results.", "structure": {"cell": {"a": 3.972, "c": 11.854}, "sites": [["Hf", "2g", 0, 0, 0.3264], ["Co", "1a", 0, 0, 0], ["Pt", "1c", 0.5, 0.5, 0], ["Pt", "2e", 0, 0.5, 0.5], ["Pt", "2h", 0.5, 0.5, 0.3314], ["Pt", "4i", 0, 0.5, 0.1618]], "relaxed_in": "r²SCAN", "starting_structure": "a calculated one from the Alexandria database"}, "values": {"anisotropy_constant_MJ_per_m3": 0.51, "anisotropy_energy_meV_per_magnetic_atom": 0.6, "easy_axis": "c", "hard_axis": "a", "direction_is_clear_of_the_k_point_error": true, "orbital_moments_μB": {"spins along c": {"Co": 0.053, "Pt4": 0.007}, "spins along b": {"Co": 0.073, "Pt4": 0.011}}}, "ground_state": {"method": "r²SCAN", "program": "dft", "energy_above_hull_meV_per_atom": 3, "magnetic_order": "antiferromagnetic"}, "notes_on_the_results": {"notes": ["Spin–orbit coupling is added to the collinear state by second variation. In r²SCAN the spin moments within atomic spheres are Co ±2.44 μB.", "The easiest direction is c. Spins along b cost 0.60 meV per magnetic atom more, and along a, the hardest, 1.05. The barrier between the first two is K = 0.51 MJ/m³, to within about 0.06 from the k-points and how they are summed. The order has less symmetry than the crystal, and this is for the domain whose spins are reversed by the shortest step along b and kept by that along a.", "In meV per magnetic atom, the energy along b less that along c is made of +0.64 from spin–orbit coupling in second variation with smearing, −0.06 from removing the smearing and +0.02 from the dipolar fields between the atoms (without a sample's shape). Half the change in each element's spin–orbit energy is Hf +0.01, Co −0.16, Pt +0.87. That splits what two elements cause together equally between them, and would add up to the first part if second order were exact.", "Orbital moments are means over a site's atoms, projected on orthogonalised (Löwdin) atomic orbitals, in second variation, and positive where parallel to the atom's spin.", "The dipolar part is summed over the spin density of the run without spin–orbit coupling. It leaves out each atom's field on itself, taking an atom to be all the points that lie nearest to it.", "In its projected form, r²SCAN sees the spin density only along the direction that is being tested, so a tilt of the spins away from that direction has no exchange field.", "The finest k-mesh has 1,440 points. The directions' energies are summed on it by tetrahedra, which have no smearing but converge more slowly with the k-mesh. The density, the spin and orbital moments and the elements' shares have a Gaussian smearing of 0.1 eV. The PAW data and the cutoff, of 627 eV, are the defaults of the DFT code.", "The remaining notes are on the crystal's structure and ground state.", "In its magnetic order, a distortion shifts atoms by up to 0.02 Å, which is averaged out in the structure that is given."]}, "run_times": {"this_property": ["r²SCAN single point (24 atoms, 180 k-points, spin-polarised): 49 s on 16 vCPUs (Intel Xeon).", "NumPy and SciPy, dipolar sum over the spin density: 8 s on 16 vCPUs (Intel Xeon).", "r²SCAN single point with force-theorem magnetic anisotropy, continued from the converged state (24 atoms, 180 k-points, 1,440-point k-mesh for the non-self-consistent bands, spin-polarised): 10 min on 16 vCPUs (Intel Xeon).", "Together these used 3.0 vCPU-hours."]}}